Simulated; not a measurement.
{"formula": "In2NpCl4F2", "space_group": "C2/m", "property": "effective masses", "method": {"name": "r²SCAN+rVV10 without spin–orbit coupling or phonons, as the bare bands' conductivity masses, averaged over each edge's carriers at 300 K", "program": "The DFT code and BoltzTraP2 26.3.1", "known_error": "We have no test on magnets or on crystals of molecules or on bands as narrow as its electrons', whose masses depend strongly on the functional, and whose real carriers often hop as small polarons."}, "notes": ["A carrier's mass is the harmonic mean over directions.", "The distance to the next band is the least at one k-point, among the states within 0.1 eV of the edge.", "A density-of-states mass is that of one band with both spins which would hold as many carriers.", "The moments are held in their order, which a real crystal may have lost at 300 K. Another order, even of nearly the same energy, can halve or double a heavy mass.", "Values are capped at 50 mₑ. A heavier mass is only rough, and the interpolation's noise can make it far too light.", "In reality an actinide's 5f bands are much changed by spin–orbit coupling and by correlation, which are left out, so the figures for any edge that is made of them are only a rough guide.", "Coordinates of k are in the reciprocal axes of the conventional cell.", "The remaining notes are on the crystal's structure and ground state.", "A partly filled 5f shell has several states in r²SCAN, and a calculation can end in one that is up to 0.1 eV per atom above the lowest, with another gap and another ranking of the magnetic orders.", "The ground state's moments on neptunium are the spins alone, without the orbital moments that spin–orbit coupling brings. The real moments on neptunium, and their order, may be quite different, or they may vanish.", "r²SCAN puts the filled 5f levels of neptunium too high and the empty ones too low, so the real gap may be much wider than r²SCAN's, as it was by 1.5 to 2 eV in our tests of three dioxides.", "r²SCAN+rVV10 can choose the wrong magnetic order, or give one to a crystal that really has none."], "caution": "Some of these results are doubtful; see the notes after them.", "structure": {"cell": {"a": 11.181, "b": 7.422, "c": 5.526, "beta": 99.5}, "sites": [["In", "4i", 0.3187, 0, 0.6584], ["Np", "2a", 0, 0, 0], ["Cl", "8j", 0.1122, 0.2506, 0.7841], ["F", "4i", 0.1467, 0, 0.2954]], "relaxed_in": "r²SCAN+rVV10", "starting_structure": "a calculated one from the Alexandria database"}, "values": {"electron_mass_mₑ": 25, "electron_masses_by_direction_mₑ": {"along b": 13, "at 11° from a": 25, "at 11° from the normal to the ab plane": "over 50"}, "electron_density_of_states_mass_mₑ": 14, "effective_density_of_conduction_states_at_300_K_per_cm3": 1.3e+21, "conduction_bottom_at": "zone-boundary point k = (0.5, 0.5, −0.5)", "distance_to_the_next_conduction_band_of_its_spin_eV": 0.0, "distance_to_the_conduction_bottom_of_the_other_spin_eV": 0.39, "hole_mass_mₑ": 1.9, "hole_masses_by_direction_mₑ": {"at 26° from [10−1]": 1.3, "along b": 2.1, "at 11° from [101]": 3.2}, "hole_density_of_states_mass_mₑ": 2.2, "effective_density_of_valence_states_at_300_K_per_cm3": 8.3e+19, "valence_top_at": "zone-boundary point k = (0.5, 0.5, −0.5)", "distance_to_the_next_valence_band_of_its_spin_eV": 0.03, "distance_to_the_valence_top_of_the_other_spin_eV": 0.05}, "ground_state": {"method": "r²SCAN+rVV10", "program": "dft", "energy_above_hull_meV_per_atom": 157, "magnetic_order": "ferromagnetic", "kind_of_order_is_decided_in_this_method": false}, "notes_on_the_results": {"notes": ["Electrons, whose edge lies at the zone-boundary point k = (0.5, 0.5, −0.5): 12.8 mₑ along b, 25.2 at 11° from a and 200 at 11° from the normal to the ab plane, with a harmonic mean of 24.5. Their density-of-states mass, that of one band with both spins which would hold as many carriers as all their valleys do, is 13.8 mₑ. At the edge's own wavevector, the next band of its spin lies 0.08 eV higher. Among the states within 0.1 eV of the edge, that vertical distance falls to zero. The other spin's edge lies about 0.39 eV higher.", "HSE06 puts the valence top near k = (1.03, 0, −0.32), so the holes' masses may differ from these.", "The remaining notes are on the crystal's structure and ground state.", "The crystal's relaxation moved far from the starting structure.", "The magnetic order is undecided, since the lowest states are too close to rank with confidence.", "The gap depends on the order: in r²SCAN+rVV10 and on the same k-points, another state, with opposed spins and no net moment, has a gap that is 0.08 eV wider."]}, "run_times": {"this_property": ["r²SCAN+rVV10 single point with band energies, 5 runs (9 atoms, 192 k-points, spin-polarised): from 27 s (bands at 320 k-points) to 71 s (bands at 261 k-points) on 16 vCPUs, summing to 4.5 min.", "BoltzTraP2, band interpolation and Boltzmann transport (9 atoms, 12 bands, 600 irreducible k-points): 10 s on 4 vCPUs (Intel Xeon).", "Together these used 73 vCPU-minutes."]}}